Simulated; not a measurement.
{"formula": "CsLiCeSe3", "space_group": "P2_1/m", "property": "orbital make-up of the electronic states", "method": {"name": "r²SCAN+rVV10, with Löwdin's projections of the states", "program": "our DFT code", "known_error": "In our tests on 61 crystals, our DFT code and VASP agreed within 0.05 eV on a centre and 1 point on a share nine times in ten, but another choice of orbitals often changes a share by 10 to 60% of itself, and typically moves a centre by 0.1 eV, or by 0.3 for an early metal's d and 0.7 for a metal's p."}, "notes": ["Our DFT code projects the states on free atoms' orbitals, made orthogonal by Löwdin's method, and our own script averages over energy, so counts and shares are approximate.", "A shell's centre is the mean energy of the middle 80% of its filled states, over all its element's atoms, and its marks are the means around their 10% and 90% points. Its count includes its share of the bonds, so a formally empty shell has one too.", "Energies are from the valence-band top, and states are counted down to −12 eV, or −17 for Cs 5p, Ce 5d and Se 4p. A shell may have gaps between its marks, so its centre is a mean and needn't be a level. Weight in a distant band can pull a mark far out, and the centre too.", "The shares of the highest filled and the lowest empty state are means over any states that are degenerate with them. Those within 0.3 eV can differ, since a flatter band nearby can outweigh that state.", "The rest of the states lies in shells that aren't named, such as most elements' outer s, or in no orbital, as between the atoms. Most metals' empty p shells aren't projected on, so their neighbours' counts and shares take in part of that weight.", "The empty d shell of Cs isn't projected on, so the other atoms' shares take in part of that weight.", "The d shell of Ce is wide enough to take in part of the neighbours' states, so its weight in the filled states can be too high.", "These states are calculated without spin–orbit coupling, which would split Ce 4f, Cs 5p and Se 4p.", "The remaining notes are on the crystal's structure and ground state.", "r²SCAN leaves the 4f electron of trivalent Ce at the Fermi level, which can make an insulator a metal. A partly filled 4f shell has several states in r²SCAN, and a calculation can end in one that is up to 0.1 eV per atom above the lowest."], "caution": "The crystal's structure or ground state is in some doubt; see the notes after the results.", "structure": {"cell": {"a": 9.39, "b": 4.32, "c": 9.927, "beta": 109.03}, "sites": [["Cs", "2e", 0.2171, 0.25, 0.2618], ["Li", "2e", 0.0789, 0.25, 0.5976], ["Ce", "2e", 0.6825, 0.25, 0.153], ["Se", "2e", 0.1278, 0.25, 0.8681], ["Se", "2e", 0.5252, 0.25, 0.8485], ["Se", "2e", 0.8002, 0.25, 0.4464]], "relaxed_in": "r²SCAN+rVV10", "starting_structure": "a calculated one from the Alexandria database"}, "values": {"filled_shells": {"Cs 5p": {"electrons_per_atom": 6.0, "centre_eV": -7.59, "lower_mark_eV": -7.8, "upper_mark_eV": -7.5}, "Ce 5d": {"electrons_per_atom": 2.1, "centre_eV": null, "lower_mark_eV": null, "upper_mark_eV": -0.9}, "Ce 4f": {"electrons_per_atom": 1.0, "centre_eV": -0.57, "lower_mark_eV": -1.3, "upper_mark_eV": -0.2}, "Se 4p": {"electrons_per_atom": 4.7, "centre_eV": -1.17, "lower_mark_eV": -2.2, "upper_mark_eV": -0.3}}, "shares_within_0.3_eV_of_the_valence_band_top_percent": {"Se 4p": 83, "Ce 4f": 13, "Ce 5d": 2, "the rest": 2}, "shares_within_0.3_eV_of_the_conduction_band_bottom_percent": {"Ce 4f": 97, "Se 4p": 2, "Ce 5d": 1, "the rest": 1}, "shares_of_the_highest_filled_state_percent": {"Se 4p": 90, "Ce 4f": 7, "Ce 5d": 1, "the rest": 2}, "shares_of_the_lowest_empty_state_percent": {"Ce 4f": 99}}, "ground_state": {"method": "r²SCAN+rVV10", "program": "our DFT code", "energy_above_hull_meV_per_atom": 23, "magnetic_order": "none"}, "notes_on_the_results": {"notes": ["Part of Ce 5d lies far down, among the s bands, which pull its lower mark down to −10.8 eV, and can pull its centre too, which comes out at −2.56 eV, so neither is given as a value.", "The highest energy at which Cs 5p holds most of the states is −7.35 eV, and the next band begins 4.75 eV above that.", "The remaining notes are on the crystal's structure and ground state.", "At its size, the gap in r²SCAN+rVV10 is typically 20 to 40% too narrow, by our tests, and can be under half the real one.", "Its Ce comes out tetravalent, with no moment, which is doubtful in a compound without N, O, F or Cl: in our tests Ce was trivalent in all 30 such compounds that had a gap and a measured structure, though most of their formulas ask for that. So the real crystal, if it exists, may have moments on Ce, and then a narrower gap or none, whatever the method's usual error."]}, "run_times": {"this_property": ["Our DFT code, r²SCAN+rVV10 single point with density of states (12 atoms, 54 k-points, 546-point k-mesh for the density of states): 64 s on 16 vCPUs (Intel Xeon)."]}}